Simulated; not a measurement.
{"material": "GaN with Sc on 33.3% of the cation sites, as a (0001) film at -3% biaxial strain", "wanted": "its permittivity, stiffness and piezoelectric constants", "series": ["GaN with n Sc on cation sites, in a cell of 48 formula units, as a film at -3% strain: the number n changes", "GaN with 16 Sc on cation sites, in a cell of 48 formula units, as a film: the strain changes", "GaN with 16 X on cation sites, in a cell of 48 formula units, as a film at -3% strain: the element X changes"], "method": "Plane-wave PAW DFT in our DFT code, at 0 K, in a neutral periodic cell of 48 formula units, Ga32Sc16N48, with a smooth cutoff centred at 570 eV (510 in HSE06). Structures were searched with the learned potential PET-MAD, and relaxed on the forces of r²SCAN+rVV10. The cations are in one fixed quasi-random arrangement. The film is a bulk cell with no surfaces, whose plane is held at this strain from the same composition's stress-free wurtzite phase (positive is tensile). Its height is free. Values in r²SCAN, PBEsol and LDA are each relaxed again in that functional, on its own lattice. Gaps are between the last filled and the first empty level on four k-points that include Γ, after a search for lower electronic states, and HSE06's are on the r²SCAN+rVV10 structures. Optical permittivities and Born charges are by perturbation theory, on k-points that our DFT code refines. The ions' harmonic response, the stiffness and the Berry phases are by finite differences on a shifted 2×2×2 k-mesh.", "definitions": "Permittivities are relative and at fixed strain, stiffnesses are at fixed field, and piezoelectric constants are the proper ones. All are those of one domain, with no part from moving walls, hopping defects or a change of phase. Axis 3 is c, from a cation to the anion that it bonds along c, and the tensors are averaged about it. d33f = e33/C33 and e31f = e31 − e33·C13/C33 are a clamped film's, kt² = e33²/(e33² + ε₀·ε33·C33), and the sound speed is the longitudinal one at open circuit. Stiffnesses are the slopes of the stress in the strained state, and C13 is that of σ3. The effective polar frequency is that at which one vibration with all the Born charges' strength would give the ions' part of the permittivity. The shifts are means along axis 3, for a field or a strain along it, and linearity is tested only there. Coordinations are Hoppe's effective ones.", "known_errors": ["Mean errors of r²SCAN+rVV10 against measurements at room temperature, with marks that were set beforehand: undoped wurtzites' stiffness, 5% on 15 values (mark 10%); undoped wurtzites' piezoelectric constants, 17% on 6 values (mark 20%); undoped wurtzites' static permittivity, 8% on 5 values (mark 15%); d33 in wurtzite alloys other than AlScN, 57% on 4 values (mark 30%), which misses; their gain in d33, 37% on 6 changes with doping (mark 50%); wurtzites' optical permittivity, 12% on 11 values (mark 10%) and 37% on 5 changes with doping (mark 50%), which misses.", "For GaN alone, the sizes were off by these amounts: static permittivity +0 to +1% (2 values); stiffness −2 to +5% (5 values); optical permittivity +1% (1 value).", "Most alloys' measured values are films' or resonators', and laboratories differ by up to about half, so that error may not all be the method's. Strained films, GaN's piezoelectric constants and hosts other than AlN, GaN and ZnO weren't checked against measurements.", "Against denser k-meshes, in three alloys, the semilocal permittivities, stiffnesses and e33 moved by 0.2% at most, and the shears' e by under 2%.", "In 8 polar cells VASP, along our DFT code's patterns of shifts, differed on average by 12.6% in the ions' part of ε33, 1.2% in e33 and 0.3% in C33.", "In 12 nitride alloys, the standard deviation between two or three quasi-random arrangements was 0 to 8% in e33, 1 to 12% in d33f and 0 to 5% in ε33."], "phases": {"wurtzite": {"static_permittivity_33": {"r²SCAN+rVV10": 11.7, "r²SCAN": 11.79, "PBEsol": 12.35, "LDA": 12.0}, "static_permittivity_11": {"r²SCAN+rVV10": 10.23, "r²SCAN": 10.27, "PBEsol": 10.84, "LDA": 10.58}, "optical_permittivity_33": {"r²SCAN+rVV10": 5.9, "r²SCAN": 5.88, "PBEsol": 6.4, "LDA": 6.32}, "optical_permittivity_11": {"r²SCAN+rVV10": 5.68, "r²SCAN": 5.66, "PBEsol": 6.16, "LDA": 6.09}, "e33_C_per_m2": {"r²SCAN+rVV10": 0.81, "r²SCAN": 0.73, "PBEsol": 0.76, "LDA": 0.84}, "e31_C_per_m2": {"r²SCAN+rVV10": -0.66, "r²SCAN": -0.64, "PBEsol": -0.65, "LDA": -0.67}, "e15_C_per_m2": {"r²SCAN+rVV10": -0.46, "r²SCAN": -0.44, "PBEsol": -0.45, "LDA": -0.47}, "d33f_pm_per_V": {"r²SCAN+rVV10": 2.6, "r²SCAN": 2.36, "PBEsol": 2.56, "LDA": 2.68}, "e31f_C_per_m2": {"r²SCAN+rVV10": -1.02, "r²SCAN": -0.95, "PBEsol": -0.98, "LDA": -1.05}, "thickness_coupling_kt2_percent": {"r²SCAN+rVV10": 2.0, "r²SCAN": 1.6, "PBEsol": 1.7, "LDA": 2.1}, "C33_GPa": {"r²SCAN+rVV10": 311, "r²SCAN": 310, "PBEsol": 296, "LDA": 313}, "C11_GPa": {"r²SCAN+rVV10": 312, "r²SCAN": 311, "PBEsol": 296, "LDA": 311}, "C12_GPa": {"r²SCAN+rVV10": 164, "r²SCAN": 161, "PBEsol": 157, "LDA": 168}, "C13_GPa": {"r²SCAN+rVV10": 136, "r²SCAN": 132, "PBEsol": 131, "LDA": 142}, "C44_GPa": {"r²SCAN+rVV10": 60, "r²SCAN": 61, "PBEsol": 56, "LDA": 58}, "sound_speed_along_c_km_per_s": {"r²SCAN+rVV10": 7.75, "r²SCAN": 7.74, "PBEsol": 7.56, "LDA": 7.67}, "gap_eV": {"r²SCAN+rVV10": 3.13, "r²SCAN": 3.13, "PBEsol": 2.67, "LDA": 2.86, "HSE06": 3.97}, "lattice_constants_A": {"r²SCAN+rVV10": [3.2, 5.346], "r²SCAN": [3.205, 5.357], "PBEsol": [3.2, 5.349], "LDA": [3.172, 5.301]}, "what_explains_them_in_r²SCAN+rVV10": {"c_over_a": 1.67, "mean_u": 0.3736, "least_and_most_buckling_of_a_column_A": [0.56, 0.74], "volume_per_cation_site_A3": 23.71, "density_g_per_cm3": 5.287, "by_element": {"Ga": {"coordination": 4.0, "bond_A": 1.938, "bader_charge_e": 1.65, "born_charge_11_33_e": [2.67, 2.8], "shift_against_N_pm_per_MV_per_cm": 0.24, "shift_against_N_pm_per_percent_of_strain": 0.56}, "Sc": {"coordination": 4.0, "bond_A": 2.053, "bader_charge_e": 1.87, "born_charge_11_33_e": [3.08, 3.18], "shift_against_N_pm_per_MV_per_cm": 0.29, "shift_against_N_pm_per_percent_of_strain": 1.69}, "N": {"coordination": 3.9, "bond_A": 1.968, "bader_charge_e": -1.72, "born_charge_11_33_e": [-2.81, -2.92]}}, "mean_stress_in_the_plane_GPa": -9.8, "effective_polar_frequency_11_33_per_cm": [566, 522], "ions'_part_of_the_permittivity_33": {"linear": 5.8, "between fields of ±1 MV/cm": 5.8}, "with_the_ions_clamped": {"e33_C_per_m2": -1.06, "C33_GPa": 400}, "ions'_part_of_e33_C_per_m2": {"linear": 1.86, "between strains of ±0.5%": 1.86}}}}, "changes": {"from": "GaN with Sc on 33.3% of the cation sites, as a (0001) film at 0% biaxial strain", "the wurtzite phase's static permittivity along c": {"r²SCAN+rVV10": -1.45, "r²SCAN": -1.4, "PBEsol": -1.54, "LDA": -1.53, "methods_agree_on_the_sign": "yes"}, "the wurtzite phase's e33, in C/m²": {"r²SCAN+rVV10": -0.94, "r²SCAN": -0.91, "PBEsol": -0.95, "LDA": -0.99, "methods_agree_on_the_sign": "yes"}, "the wurtzite phase's d33 with its plane clamped, in pm/V": {"r²SCAN+rVV10": -4.89, "r²SCAN": -4.59, "PBEsol": -5.12, "LDA": -5.22, "methods_agree_on_the_sign": "yes"}, "the wurtzite phase's thickness coupling kt², in %": {"r²SCAN+rVV10": -8.1, "r²SCAN": -7.3, "PBEsol": -7.9, "LDA": -8.7, "methods_agree_on_the_sign": "yes"}, "the wurtzite phase's C33, in GPa": {"r²SCAN+rVV10": 77, "r²SCAN": 74, "PBEsol": 74, "LDA": 81, "methods_agree_on_the_sign": "yes"}}, "r²SCAN+rVV10_structure_of_the_wurtzite_phase": {"cell_A": [[9.6, 0.0, 0.0], [0.0, 11.086, 0.0], [0.0, 0.0, 10.692]], "fractional_positions": {"Ga": "0.9981 0.0065 0.9980; 0.1664 0.2461 0.9988; 0.9980 0.1625 0.2480; 0.9958 0.0052 0.5006; 0.1586 0.2523 0.5006; 0.9964 0.1683 0.7497; 0.1648 0.4144 0.7504; 0.9955 0.6685 0.2566; 0.1605 0.9217 0.2532; 0.9950 0.4974 0.5069; 0.9960 0.6669 0.7463; 0.1611 0.9193 0.7494; 0.3326 0.1677 0.2560; 0.5050 0.4122 0.2526; 0.5072 0.2499 0.4961; 0.3348 0.4972 0.0037; 0.5012 0.7487 0.9967; 0.5063 0.9193 0.2544; 0.5076 0.7506 0.5037; 0.5039 0.9148 0.7457; 0.8316 0.2475 0.9957; 0.6698 0.1629 0.2559; 0.6721 0.9986 0.5007; 0.8333 0.2488 0.5029; 0.6709 0.1646 0.7447; 0.8331 0.4146 0.7478; 0.6630 0.5002 0.9971; 0.8361 0.9190 0.2549; 0.6738 0.5010 0.5038; 0.8316 0.7512 0.5035; 0.6712 0.6686 0.7471; 0.8371 0.9195 0.7456", "Sc": "0.1640 0.4111 0.2483; 0.9971 0.4944 0.9921; 0.1573 0.7533 0.0026; 0.1609 0.7524 0.4980; 0.3322 0.9980 0.0060; 0.5024 0.2535 0.0067; 0.3362 0.0016 0.4903; 0.3310 0.1638 0.7449; 0.5062 0.4155 0.7486; 0.3367 0.6704 0.2437; 0.3360 0.4970 0.4972; 0.3336 0.6690 0.7554; 0.6695 0.0004 0.9981; 0.8305 0.4126 0.2521; 0.8304 0.7518 0.9962; 0.6677 0.6691 0.2526", "N": "0.9977 0.0006 0.1836; 0.1650 0.2367 0.1818; 0.9963 0.1680 0.4335; 0.1549 0.4157 0.4410; 0.9995 0.0050 0.6839; 0.1548 0.2529 0.6828; 0.9991 0.1705 0.9340; 0.1764 0.4094 0.9353; 0.9971 0.5080 0.1849; 0.1563 0.7564 0.1986; 0.9874 0.6594 0.4392; 0.1542 0.9253 0.4330; 0.9993 0.4995 0.6922; 0.1577 0.7544 0.6931; 0.9955 0.6636 0.9259; 0.1576 0.9248 0.9315; 0.3350 0.0000 0.2060; 0.5027 0.2450 0.2018; 0.3312 0.1818 0.4391; 0.5162 0.4139 0.4355; 0.3327 0.9881 0.6852; 0.5087 0.2433 0.6778; 0.3314 0.1682 0.9383; 0.4981 0.4233 0.9401; 0.3415 0.4919 0.1880; 0.5054 0.7629 0.1773; 0.3425 0.6727 0.4385; 0.5146 0.9117 0.4357; 0.3272 0.4966 0.6892; 0.5100 0.7517 0.6846; 0.3336 0.6636 0.9525; 0.5000 0.9094 0.9275; 0.6701 0.0006 0.1951; 0.8328 0.2399 0.1800; 0.6712 0.1634 0.4389; 0.8338 0.4133 0.4474; 0.6695 0.9992 0.6849; 0.8337 0.2495 0.6857; 0.6702 0.1697 0.9263; 0.8200 0.4099 0.9309; 0.6607 0.4973 0.1792; 0.8401 0.7571 0.1909; 0.6697 0.6656 0.4467; 0.8362 0.9165 0.4395; 0.6781 0.5060 0.6845; 0.8345 0.7538 0.6874; 0.6589 0.6620 0.9303; 0.8422 0.9229 0.9266"}}, "run_times": ["one phase's search with PET-MAD, and its r²SCAN+rVV10 relaxations in our DFT code (96 atoms): 135 s on 4 vCPUs (AMD EPYC).", "one phase's search with PET-MAD, and its r²SCAN+rVV10 relaxations in our DFT code (96 atoms): 121 s on 8 vCPUs (AMD EPYC).", "one phase's r²SCAN+rVV10 relaxations in our DFT code as a clamped film, with starts and steps from PET-MAD (96 atoms): 113 s on 8 vCPUs (AMD EPYC).", "r²SCAN+rVV10 relaxations and responses to fields and strains, for 1 phase, in our DFT code (96 atoms): 113 s on one H200.", "the phases relaxed again in r²SCAN, in our DFT code, with steps from PET-MAD (96 atoms): 150 s on 8 vCPUs (AMD EPYC).", "r²SCAN relaxations and responses to fields and strains, for 1 phase, in our DFT code (96 atoms): 78 s on one H200.", "the phases relaxed again in PBEsol, in our DFT code, with steps from PET-MAD (96 atoms): 72 s on 8 vCPUs (AMD EPYC).", "PBEsol relaxations and responses to fields and strains, for 1 phase, in our DFT code (96 atoms): 58 s on one H200.", "the phases relaxed again in LDA, in our DFT code, with steps from PET-MAD (96 atoms): 97 s on 8 vCPUs (AMD EPYC).", "LDA relaxations and responses to fields and strains, for 1 phase, in our DFT code (96 atoms): 58 s on one H200.", "HSE06 single points in our DFT code, with a search for lower electronic states (96 atoms): 15 s on one H200."]}